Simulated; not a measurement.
{"formula": "Y4IrAl", "space_group": "F-43m", "property": "Bader charges", "method": {"name": "r²SCAN, with Bader's analysis of the density", "program": "our DFT code", "known_error": "In our tests on over 100 crystals, our DFT code's and VASP's mean charges of an element differed by 0.01 e in the median, and by about 0.3 e at most, in perchlorates, where our DFT code's match a calculation with all the electrons."}, "notes": ["Sites are numbered by element in the order of the structure's list, and are given only where an element's atoms differ by 0.05 e or more.", "A Bader charge is not an oxidation state: in a salt it's usually smaller, and in an alloy it also counts how the atoms share the space.", "Our own script averages the atoms' charges, and gives any maximum of the density on a bond between two like atoms of a non-metal or metalloid to those atoms.", "Electrons between the atoms, as in an electride, count as an atom's unless the density has a maximum there.", "The values leave out spin–orbit coupling."], "values": {"mean_charges_e": {"Y": 1.19, "Ir": -2.94, "Al": -1.64}, "charges_of_unlike_sites_e": {"Y1": 1.41, "Y2": 0.91, "Y3": 1.31}, "mean_basin_volumes_Å3": {"Y": 20.6, "Ir": 37.1, "Al": 33.8}, "electrons_outside_the_atoms_per_formula_unit": 0.17}, "structure": {"cell": {"a": 13.536}, "sites": [["Y", "16e", 0.1008, 0.1008, 0.1008], ["Y", "24f", 0.3108, 0, 0], ["Y", "24g", 0.5558, 0.25, 0.25], ["Ir", "16e", 0.891, 0.891, 0.891], ["Al", "16e", 0.3275, 0.3275, 0.3275]], "relaxed_in": "r²SCAN", "starting_structure": "a calculated one from the Alexandria database"}, "ground_state": {"method": "r²SCAN", "program": "our DFT code", "energy_above_hull_meV_per_atom": 0, "magnetic_order": "none"}, "notes_on_the_results": {"notes": ["The density has maxima away from the nuclei, whose 0.17 electrons per formula unit belong to no atom."]}, "run_times": {"this_property": ["Our DFT code, r²SCAN single point with Bader charges (24 atoms, 6×6×6 k-mesh): 28 s on 16 vCPUs (AMD EPYC)."]}}